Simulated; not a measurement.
{"formula": "Pd(IO3)2", "space_group": "Pbca", "property": "the band gap in LAK, TASK, mTASK or HLE17, semilocal stand-ins for a hybrid", "method": {"name": "a meta-GGA made for gaps, starting from the crystal as relaxed in r²SCAN+rVV10", "program": "VASP 6.6.1", "settings": {"functional": "mTASK"}, "run_in": "mTASK", "in_general": "Each meta-GGA is self-consistent on the ground state's structure and magnetic order, without spin–orbit coupling. Against measured gaps, our mean signed errors for s–p semiconductors and for insulators over 4.5 eV were: TASK +0.1 and −0.5 eV, mTASK +0.4 and +0.5, LAK −0.2 and −2.4, HLE17 −0.3 and −1.7, and r²SCAN −0.6 and −2.5. All were low for oxides with empty d shells, and TASK averaged −0.7 in oxides and fluorides. VASP gives the levels, and our own scripts find the band edges. Any check in GPAW calls Libxc through a wrapper of our own for LAK and HLE17, and makes some of its PAW files afresh."}, "structure": {"cell": {"a": 5.858, "b": 5.947, "c": 14.876}, "sites": [["Pd", "4a", 0, 0, 0], ["I", "8c", 0.0355, 0.076, 0.3482], ["O", "8c", 0.1178, 0.6764, 0.6054], ["O", "8c", 0.1849, -0.0138, 0.4495], ["O", "8c", 0.2429, 0.7216, 0.2853]], "relaxed_in": "r²SCAN+rVV10", "starting_structure": "a measured one from the Crystallography Open Database"}, "values": {"band_gap_in_mTASK_in_eV": 1.75, "excess_of_the_least_direct_gap_over_the_band_gap_in_mTASK_in_eV": 0.16}, "notes_on_the_results": {"notes": ["Band gap in mTASK, by VASP, on the structure that r²SCAN+rVV10 gave: 1.75 eV, indirect, from the zone-boundary point k = (0.5, 0.5, 0.5) to a point near k = (0, 0.22, 0). The least direct gap is 1.91 eV, at a point near k = (0, 0.13, 0). Here k is in the reciprocal axes of the conventional cell.", "Band gap in r²SCAN+rVV10 itself, by our DFT code in the ground state: 1.37 eV, indirect, from the zone-boundary point k = (0.5, 0.5, 0.5) to a point near k = (0, 0.25, 0)."]}, "run_times": {"this_calculation": ["VASP, mTASK ground state and band-edge search (36 atoms, 18 k-points): 22 min on 16 vCPUs (Intel Xeon)."]}}